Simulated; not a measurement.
{"formula": "Nb2O5", "space_group": "I4/mmm", "property": "Seebeck coefficient against doping and temperature", "of": {"carriers": "electrons"}, "method": {"name": "Boltzmann equation at a constant relaxation time, on r²SCAN's bands with spin–orbit coupling", "program": "The DFT code and BoltzTraP2 26.3.1", "known_error": "In our only tests with gaps over 1 eV in r²SCAN, on three oxides and TiCoSb, whose gaps reach 2.2 eV, it fell short of all 14 measured coefficients, typically by a third. Our checks add no k-points between the lines that a note describes, so a value can occasionally be off by several times what they show, above all where many bands cross near an edge, as in a supercell."}, "notes": ["Each mass is that of one parabolic band with as many electrons and the same conductivity or Seebeck coefficient.", "The values without an axis are for grains of all orientations side by side.", "While one sign of carrier conducts, the coefficient depends on how the relaxation time changes with energy, and not on its length. The second set of values has scattering in proportion to the density of states, which in doped crystals missed measurements by more, nearly always falling short, and sometimes had the wrong sign.", "The highest power factor is sought among the dopings of 10¹⁷ to 10²¹ per cm³ that give the coefficient the carriers' own sign, and leave the Fermi level within 0.5 eV of the gap.", "Doping only moves the Fermi level in the static crystal's bands, which is crude at 10²¹ per cm³. Phonon drag and polarons are left out, and whether the crystal can be so doped or so heated isn't calculated.", "The remaining notes are on the crystal's structure and ground state.", "A real form can lie above another if it is made at high pressure or temperature. DFT can also misrank two forms, as r²SCAN puts rutile above anatase, and hcp Co above bcc.", "The gap in r²SCAN is typically 20 to 30% too narrow, by our tests."], "caution": "Some of these results are doubtful; see the notes after them.", "structure": {"cell": {"a": 20.457, "c": 3.802}, "sites": [["Nb", "8i", 0.1313, 0, 0], ["Nb", "8i", 0.4003, 0, 0], ["Nb", "16l", 0.1351, 0.2662, 0], ["O", "8h", 0.0698, 0.0698, 0], ["O", "8h", 0.2061, 0.2061, 0], ["O", "8j", 0.0665, 0.5, 0], ["O", "8j", 0.3554, 0.5, 0], ["O", "16l", 0.0693, 0.2099, 0], ["O", "16l", 0.0687, 0.3475, 0], ["O", "16l", 0.2104, 0.3513, 0]], "relaxed_in": "r²SCAN", "starting_structure": "a calculated one from the Materials Project"}, "values": {"net_doping_per_cm3": [1e+18, 1e+19, 1e+20, 1e+21], "seebeck_coefficient_microvolt_per_K": {"300 K": [-422, -229, -74, null], "600 K": [-506, -310, -127, null], "900 K": [-553, -356, -167, -34]}, "seebeck_coefficient_with_scattering_by_density_of_states_microvolt_per_K": {"300 K": [-374, -184, -44, null], "600 K": [-460, -264, -94, null], "900 K": [-509, -312, -127, 6]}, "seebeck_coefficient_by_axis_microvolt_per_K": {"a": {"300 K": [-419, -226, -63, null], "600 K": [-492, -294, -105, null], "900 K": [-529, -331, -137, -13]}, "c": {"300 K": [-424, -232, -84, null], "600 K": [-518, -322, -143, null], "900 K": [-570, -372, -184, -39]}}, "conductivity_over_relaxation_time_1e18_per_ohm_m_s": {"300 K": [0.05, 0.49, 4.4, null], "600 K": [0.045, 0.45, 4.0, null], "900 K": [0.04, 0.4, 3.7, 20]}, "conductivity_over_relaxation_time_by_axis_1e18_per_ohm_m_s": {"a": {"300 K": [0.036, 0.35, 3.0, null], "600 K": [0.03, 0.3, 2.5, null], "900 K": [0.025, 0.24, 2.1, 5.8]}, "c": {"300 K": [0.078, 0.78, 7.3, null], "600 K": [0.074, 0.74, 7.1, null], "900 K": [0.071, 0.71, 6.9, 48]}}, "fermi_level_above_the_conduction_band_bottom_eV": {"300 K": [-0.06, 0.01, 0.12, null], "600 K": [-0.18, -0.06, 0.11, null], "900 K": [-0.32, -0.14, 0.07, 0.5]}, "conductivity_mass_in_electron_masses": {"300 K": [0.56, 0.57, 0.64, null], "600 K": [0.63, 0.63, 0.7, null], "900 K": [0.7, 0.71, 0.77, 1.4]}, "seebeck_mass_in_electron_masses": {"300 K": [0.57, 0.57, 0.55, null], "600 K": [0.55, 0.55, 0.52, null], "900 K": [0.53, 0.53, 0.51, 0.38]}, "highest_power_factor_over_relaxation_time_1e10_W_per_m_K2_s": {"300 K": 3.1, "600 K": 6.9, "900 K": 10}, "doping_at_that_power_factor_per_cm3": {"300 K": 3e+19, "600 K": 6e+19, "900 K": 1e+20}, "seebeck_coefficient_at_that_power_factor_microvolt_per_K": {"300 K": -143, "600 K": -161, "900 K": -167}, "gap_of_these_bands_eV": 1.98}, "ground_state": {"method": "r²SCAN", "program": "dft", "energy_above_hull_meV_per_atom": 16, "magnetic_order": "none"}, "notes_on_the_results": {"notes": ["The bands have a gap of 1.98 eV, against a gap of 1.98 eV without spin–orbit coupling.", "The sums count the calculated bands' states within 1.2 eV of the band edges, with BoltzTraP2's limit on the Fermi function's argument (fd._FD_XMAX) set to 60. For the second set, our script finds the mean squared velocity at each energy in bins of 0.005 meV, on up to eight randomly shifted k-meshes.", "BoltzTraP2 interpolated the bands from 183 k-points that symmetry leaves distinct, and misses further points near the edges by about 1 meV. The crystal's lattice planes lie up to 14.5 Å apart, so each k-point near a band edge was put on a line of 16 across the zone, at right angles to those planes. As a check, the sums were repeated with lines of half as many, with other random shifts. That changes the given tables of Seebeck coefficients and conductivities by 4% or less, with a coefficient's size taken as at least 86 μV/K and at most 500.", "A null Seebeck coefficient at one doping is where the Fermi level would lie over 0.5 eV beyond the gap, which wasn't calculated.", "The remaining notes are on the crystal's structure and ground state.", "The crystal lies 16 meV per atom above another structure of this formula, a measured one (COD 1528678) in space group C2/c."]}, "run_times": {"this_property": ["r²SCAN+SOC single point with band energies, 3 runs (56 atoms, 12 k-points): from 51 s (bands at 8 k-points) to 2.2 min (bands at 51 k-points) on 16 vCPUs (AMD EPYC), summing to 4.0 min.", "r²SCAN+SOC single point with band energies, 2 runs (56 atoms, 12 k-points): 2.6 min (bands at 76 k-points) and 8.3 min (bands at 77 k-points) on 16 vCPUs (Intel Xeon).", "BoltzTraP2, band interpolation and Boltzmann transport, 2 runs (56 atoms, 28 bands): 13 s (92 irreducible k-points) and 14 s (183 irreducible k-points) on 4 vCPUs (AMD EPYC).", "Together these used 4.0 vCPU-hours."]}}